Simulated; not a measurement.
{"step": "Ni(CH2CHCH2)(Cp)* → Ni(Cp)* + CH2CHCH2*", "covered_by": "Si*, 3 in the cell, or 2.6 a nm²", "abbreviations": {"Cp": "cyclopentadienyl, C5H5"}, "face": "NiSi(111)", "about": "Part of a network of reactions for the thermal atomic layer deposition of NiSi on itself. The slab was cut from the crystal at rev-vdW-DF2's lattice (a = 5.156, b = 3.364, c = 5.600 Å), and is 8.2 Å thick, with its lowest 57% of atoms held and Ni and Si outermost. In rev-vdW-DF2 it had the lowest surface energy, by only 1 to 3%, of 39 endings of 9 low-index faces that aren't polar, each in its smallest cell, at chemical potentials midway between those of the film's equilibria with its two neighbouring solids. In rev-vdW-DF2's tests of this slab with Cl, CO and an adatom, a finer k-mesh than the energies' moved an energy of adsorption by up to 0.01 eV (0.8%), a wider cell (where the site was the same) by 0.009 eV (0.7%), and more held layers by 0.03 eV (2.3%), where the percentages are of those energies' mean size.", "method": "Plane-wave PAW DFT in our DFT code. rev-vdW-DF2 made the structures and vibrations, from starts that learned potentials proposed, and r²SCAN+rVV10, optB88-vdW and RPBE are single points on those structures. optB88-vdW is close kin to rev-vdW-DF2, so their agreement shows little. RPBE has no dispersion, so it binds large fragments too weakly, to the slab and to each other. A star marks what is adsorbed. Energies are electronic, with no zero-point energy unless they say so. PET-MAD ran with D3 dispersion. The slab is Ni42Si48, with its lowest 51 atoms held, in a cell of 1.16 nm² by 27.5 Å, with a dipole correction. Its k-mesh is 2×2 shifted for structures and 3×3 shifted for energies, which are extrapolated from a Gaussian smearing of 0.2 eV. Each energy had a search for lower electronic states. rev-vdW-DF2's also tested for a magnet, and the other methods have spin only where it found one. In a bond or a structure the slab's atoms are marked (s) and the layer's (l), and z is from the slab's highest atom under the layer alone. Atoms count as bonded within 1.22 times the sum of their covalent radii plus 0.1 Å, and hollows of different stacking aren't told apart. Wavenumbers are with the slab held still, so by the reduced mass the stretch of a bond to one of its atoms is too low, by up to about half where that atom is much the lighter. The layer is held still too, so the stretch of a heavy atom's bond to one of its light atoms can be several times too low. The layer serves as the surface. Its atoms stay near their places in the lowest arrangement found in which all touch the slab, and none of the slab's moves by over about 1.8 Å. Each energy is taken against that layer alone. Whatever the equation names is added to the whole layer. Whether such a layer would form, or last at a process's temperature, isn't tested here. Each reactant and product is at its lowest found, in a cell of its own with the whole layer.", "the_layer_alone_in_rev-vdW-DF2": {"copies_by_their_bonds": {"Si to 2 Ni and 3 Si": 3}}, "search": "The learned potential PET-MAD began 32 scans, and refined the lowest. DFT tried 2 of its lowest paths, and a lower one may exist. Moves between sites are taken to be faster than the step.", "known_errors": ["Against 15 barriers of small molecules on Ru, Rh, Ir and NiAl, derived from measurements (three are those of functionals that match molecular beams, one of them RPBE), the mean absolute error was 0.41 eV (46% of the mean size) in rev-vdW-DF2, 0.50 (55%) in r²SCAN+rVV10, 0.35 (39%) in optB88-vdW and 0.16 (18%) in RPBE. On average rev-vdW-DF2 put the 7 from the gas 0.56 eV (77%) too low, the 5 splittings on the surface 0.29 eV (31%) too low and the 3 recombinations 0.28 eV (22%) too high. In rev-vdW-DF2, 29 differences between them of over 0.2 eV (0.87 on average) were 58% off, and 86% had the right sign. So rev-vdW-DF2 missed our pass mark (0.2 eV and 25%, with differences under 50% off and 85% right in sign). RPBE met it. Trends between faces are barely tested. No measured case had a halogen, a precursor or a large ligand, or was on Mo or a silicide.", "In all 26 whole reactions that were checked against tabulated enthalpies (of metal halides, carbonyls and RuO₄), all four methods put the way from the gaseous precursor to the film too far uphill, by a mean 1.6 to 1.9 eV a molecule (47% to 57% of the mean size). Their spread doesn't show this error, and how it's shared among the steps is unknown.", "That check is of clean faces. Among spectators only two values were checked, water's binding among O on Ru and CO's barrier to burning among O on Rh (with 0.44 of a layer, against the measured 0.5), and the mean absolute error was 0.18 eV (20% of the mean size) in rev-vdW-DF2, 0.33 (37%) in r²SCAN+rVV10, 0.18 (21%) in optB88-vdW and 0.27 (30%) in RPBE. These are too few for a pass.", "A lower arrangement may exist. A fragment that is no step's reactant has seldom had such a start.", "Of 161 random states and tops on covered faces, a search twice as long from another seed found one lower by over 0.1 eV for 29 (18%), by 1.12 eV at most, and only a higher one for 25. It found one for 1 of the 2 that had none.", "In 14 random cases with no spin in the narrower cells, VASP's r²SCAN+rVV10 gave the saddles' heights over their two ends within 0.008 eV of this program's on average (1.0% of their mean size), and 0.04 eV at worst."], "outcome": "The top is a saddle that was converged on DFT's forces, with a negative curvature along its mode. DFT relaxations from its two sides gave the structures before and after it. Those could stop at 0.05 eV/Å, so either may be a shelf and no true minimum.", "top_above_the_reactants_eV": {"covered": {"rev-vdW-DF2": 0.5, "r²SCAN+rVV10": 0.33, "optB88-vdW": 0.47, "RPBE": 0.44, "range": "0.17 eV, 39% of their mean size (0.17 eV without RPBE)"}, "clean": {"rev-vdW-DF2": 0.48, "r²SCAN+rVV10": 0.49, "optB88-vdW": 0.48, "RPBE": 0.43}}, "top_above_the_free_molecule_eV": {"covered": {"rev-vdW-DF2": -1.36, "r²SCAN+rVV10": -1.67, "optB88-vdW": -1.49, "RPBE": -0.05, "range": "1.62 eV, 142% of their mean size (0.31 eV without RPBE)", "signs": "agree"}, "clean": {"rev-vdW-DF2": -1.44, "r²SCAN+rVV10": -1.66, "optB88-vdW": -1.56, "RPBE": -0.14}}, "rise_of_the_top_from_the_clean_face_eV": {"rev-vdW-DF2": 0.08, "r²SCAN+rVV10": -0.01, "optB88-vdW": 0.06, "RPBE": 0.09, "range": "0.10 eV, of values near zero (0.09 eV without RPBE)", "signs": "too near zero to tell"}, "rates": {"about": "By transition-state theory, at kT/h over the highest in free energy of the top and the two sides, with no tunnelling, diffusion or count of equivalent paths. Where two fragments meet, a constant is per site, and is to be multiplied by both coverages. The adsorbate's atoms vibrate harmonically on a rigid slab, with imaginary modes and those under 50 cm⁻¹ raised to that, which understates the entropy of what is loosely bound. They leave out the layer's own vibrations and the entropy of its arrangements. The products apart have no energy here, so no rise to them is counted.", "°C": [200, 300, 400], "forward": {"rev-vdW-DF2_zero_point_change_to_the_top_eV": 0.01, "rev-vdW-DF2_prefactor_over_the_top_at_300_°C_per_s": "1.5e+13", "log10_rate_constant_per_s": {"rev-vdW-DF2": [7.7, 8.7, 9.4], "r²SCAN+rVV10": [9.4, 10.1, 10.6], "optB88-vdW": [8.0, 8.9, 9.6], "RPBE": [8.3, 9.2, 9.8], "range": [1.7, 1.4, 1.2], "range_without_RPBE": [1.7, 1.4, 1.2]}}, "from_the_gas": {"about": "Of an ideal gas that is trapped at every collision, and then either leaves or takes this step, on 15 sites a nm².", "collisions_per_site_and_s_at_10_Pa": [6300.0, 5700.0, 5300.0], "log10_chance_per_collision": {"rev-vdW-DF2": [0.0, 0.0, 0.0], "r²SCAN+rVV10": [0.0, 0.0, 0.0], "optB88-vdW": [0.0, 0.0, 0.0], "RPBE": [-5.2, -5.1, -5.0], "range": [5.2, 5.1, 5.0], "range_without_RPBE": [0.0, 0.0, 0.0]}}}, "in_rev-vdW-DF2": {"apart": {"Ni(CH2CHCH2)(Cp)*": "Ni to 1 Si; C to 1 Si (×2)"}, "along_the_path": {"before": {"eV_against_the_top_on_the_structures_mesh": -0.06, "parting_Ni1–C7_Å": 2.12, "bonded": "Ni to 2 Si; C to 1 Si"}, "top": {"eV_against_the_top_on_the_structures_mesh": 0.0, "parting_Ni1–C7_Å": 2.57, "bonded": "Ni to 2 Si; C to 1 Si"}, "after": {"eV_against_the_top_on_the_structures_mesh": -0.53, "parting_Ni1–C7_Å": 5.1, "bonded": "Ni to 3 Si; C to 1 Si"}}, "at_the_top": {"bonds_to_the_slab_Å": {"Ni1–Si(l)": [2.24], "Ni1–Si(s)": [2.31], "C2–Si(s)": [1.98]}, "own_bonds_Å": {"C2–C5": 1.47, "C5–C7": 1.36, "Ni1–C10": 2.2, "Ni1–C12": 2.24, "C10–C12": 1.42, "Ni1–C14": 2.18, "C12–C14": 1.42, "Ni1–C16": 2.16, "C14–C16": 1.43, "Ni1–C18": 2.16, "C10–C18": 1.43, "C16–C18": 1.43}, "bader_charge_e": -0.63, "bader_charges_e": {"Ni1": 0.17, "C2": -0.56, "C5": -0.03, "C7": -0.1, "C10": -0.11, "C12": -0.09, "C14": -0.11, "C16": -0.1, "C18": -0.1}, "work_function_eV": {"the_layer_alone": 4.85, "with_it": 4.08}, "moment_of_the_cell_μB": 0.64, "wavenumbers_cm-1": "94i 57 65 73 104 126 132 152 165 195 215 251 253 306 424 441 557 564 684 712 772 784 791 811 815 867 871 878 927 956 995 1000 1020 1038 1042 1075 1114 1183 1245 1275 1319 1325 1377 1403 1410 1414 1557 2900 2981 3040 3056 3120 3123 3132 3138 3147 3169", "structure_Å": "Ni1 0.00 0.00 2.17; C2 -1.11 -3.64 1.88; H3 -2.18 -3.94 1.87; H4 -0.52 -4.52 2.16; C5 -0.91 -2.54 2.84; H6 0.01 -2.57 3.43; C7 -1.83 -1.57 3.07; H8 -1.77 -0.91 3.93; H9 -2.77 -1.56 2.52; C10 -0.24 1.24 3.98; H11 -1.19 1.55 4.39; C12 0.51 0.08 4.35; H13 0.20 -0.67 5.08; C14 1.68 0.03 3.55; H15 2.46 -0.73 3.59; C16 1.70 1.20 2.73; H17 2.49 1.48 2.03; C18 0.51 1.94 2.98; H19 0.23 2.88 2.51; Si(s) 0.88 -0.57 0.11; Si(l) -1.40 0.32 0.45; Si(s) -0.66 -3.42 -0.03"}}, "notes": ["Ni(CH2CHCH2)(Cp)* is bound differently on the clean face (Ni to 1 Si; C to 1 Si), so the two faces' values are of unlike states."], "run_times": ["a search for a fragment's layers with the learned potential PET-MAD (111 atoms): 1,681 s on 16 vCPUs (AMD EPYC).", "anneals by molecular dynamics, and relaxations with a learned potential, and not DFT (93 atoms): 109 s on one shared H100.", "relaxations with a learned potential, and not DFT (93 atoms): 1 s on one shared H100.", "rev-vdW-DF2 relaxation of a slab in our DFT code, 3 runs (93 atoms): 55 to 58 s each on 16 vCPUs (AMD EPYC).", "rev-vdW-DF2 single point on a slab in our DFT code, with a search for lower electronic states, 3 runs (93 atoms): 30 to 416 s each on 16 vCPUs (AMD EPYC).", "a search for a fragment's poses with the learned potential PET-MAD (112 atoms): 1,767 s on 16 vCPUs (AMD EPYC).", "a search for a step's saddles with the learned potential PET-MAD (112 atoms): 1,144 s on 16 vCPUs (Intel Xeon).", "rev-vdW-DF2 search for a saddle and its ends in our DFT code, with the learned potential PET-MAD choosing the steps (112 atoms): 1,122 s on 16 vCPUs (AMD EPYC).", "r²SCAN+rVV10 single point on a slab in our DFT code, with a search for lower electronic states (93 atoms): 434 s on 16 vCPUs (Intel Xeon).", "optB88-vdW single point on a slab in our DFT code, with a search for lower electronic states (93 atoms): 59 s on 16 vCPUs (AMD EPYC).", "RPBE single point on a slab in our DFT code, with a search for lower electronic states (93 atoms): 44 s on 16 vCPUs (AMD EPYC).", "rev-vdW-DF2 single point on a slab in our DFT code, with a search for lower electronic states (112 atoms): 224 s on 32 vCPUs (AMD EPYC).", "r²SCAN+rVV10 single point on a slab in our DFT code, with a search for lower electronic states (112 atoms): 191 s on 32 vCPUs (AMD EPYC).", "optB88-vdW single point on a slab in our DFT code, with a search for lower electronic states (112 atoms): 165 s on 32 vCPUs (AMD EPYC).", "RPBE single point on a slab in our DFT code, with a search for lower electronic states (112 atoms): 158 s on 32 vCPUs (AMD EPYC).", "rev-vdW-DF2 force constants of an adsorbate by finite differences in our DFT code, 4 runs (112 atoms): 971 to 1,634 s each on 16 vCPUs (AMD EPYC, Intel Xeon)."]}